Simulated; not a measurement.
{"formula": "ZnAl2Te2Se2", "space_group": "P1", "property": "large polarons", "method": {"name": "r²SCAN+rVV10, by Fröhlich's model and Feynman's solution of it, from the band masses, the Born charges and the vibrations at Γ, with the response to a field in r²SCAN", "program": "dft", "known_error": "In our tests on six simple semiconductors and halides, the electrons' coupling lay within 20% of the value that follows from measurements in five (listed by Devreese, arXiv:cond-mat/0004497) and was half of it in CuCl (whose measured phonon we took from memory), and holes, edges of d or f bands and compounds of Pb, Bi or Po weren't tested."}, "notes": ["Spin–orbit coupling is left out. Where an edge is made of the levels of Te or Se, other than s levels, it can change that carrier's mass severalfold, and the other values change with the mass.", "Masses are in electron masses, at the polar phonons' energy from each band edge, and α is the Fröhlich coupling. The model leaves out short-range forces, which can trap a carrier whatever its α.", "Here k is in the reciprocal vectors of the cell that is given.", "The remaining notes are on the crystal's structure and ground state.", "The gap in r²SCAN+rVV10 is typically 20 to 30% too narrow, by our tests.", "With spin–orbit coupling a gap in r²SCAN+rVV10 is usually too narrow, so it needn't be nearer the real one than the gap without."], "values": {"electron_frohlich_coupling": 0.448, "electron_polaron_binding_meV": 15, "electron_polaron_mass_m_e": 0.27, "hole_frohlich_coupling": 0.835, "hole_polaron_binding_meV": 28, "hole_polaron_mass_m_e": 0.82, "mean_longitudinal_polar_phonon_meV": 34}, "structure": {"cell": {"a": 5.733, "b": 5.808, "c": 6.93, "alpha": 113.56, "beta": 114.03, "gamma": 90.07}, "sites": [["Zn", "1a", 0, 0, 0], ["Al", "1a", 0.502, 0.4652, 0.0053], ["Al", "1a", 0.726, 0.2356, 0.5032], ["Te", "1a", 0.1307, 0.6093, 0.7305], ["Te", "1a", 0.8967, 0.8536, 0.275], ["Se", "1a", 0.3724, 0.3689, 0.259], ["Se", "1a", 0.6094, 0.1067, 0.7481]], "relaxed_in": "r²SCAN+rVV10", "starting_structure": "a calculated one from the Open Quantum Materials Database"}, "ground_state": {"method": "r²SCAN+rVV10", "program": "dft", "energy_above_hull_meV_per_atom": 17, "magnetic_order": "none"}, "notes_on_the_results": {"notes": ["ε∞ is 6.59 and ε₀ is 9.12, and 1/ε∞ − 1/ε₀, as a mean over directions, is 0.0420. The longitudinal polar modes that screen most lie between 20 and 46 meV.", "Electrons, at Γ: the conductivity mass is 0.24, and α uses ⟨√m⟩² = 0.27. Summed over the polar modes, α is 0.45, and with a mean phonon of 34 meV the length √(ħ/2mω) is 20.3 Å. The polaron is bound by 15.3 meV, and its mass is 0.27. With the band's anisotropy, the coupling is taken to add to the polaron's mass as α = 0.51 would in a round band. By direction and band, the masses run from about 0.17 to 0.76 or more, so one mass stands for them only roughly. Another valley at a point near k = (0.5, 0.5, −0.5), 0.10 eV further from the gap, is left out.", "Holes, at a point near k = (−0.01, 0.23, 0.11): the conductivity mass is 0.67, and α uses ⟨√m⟩² = 0.91. Summed over the polar modes, α is 0.83, and with a mean phonon of 34 meV the length √(ħ/2mω) is 11.2 Å. The polaron is bound by 28.4 meV, and its mass is 0.82. With the band's anisotropy, the coupling is taken to add to the polaron's mass as α = 1.12 would in a round band. By direction and band, the masses run from about 0.28 to 3.2 or more, so one mass stands for them only roughly. At 0.35 Å⁻¹ from this edge the band is still within 0.03 eV of it, where even the heaviest fitted mass would put it 0.14 eV away. So the band is flatter along that way than the model takes it to be, or has another valley there, and these carriers' values are rough. Another valley at a point near k = (0.48, −0.48, 0), 0.07 eV further from the gap, is left out."]}, "run_times": {"this_property": ["r²SCAN+rVV10 finite-difference Γ-point phonons with their ground state (7 atoms, 96 k-points): 2.2 min on 16 vCPUs (Intel Xeon).", "r²SCAN DFPT permittivity and Born charges with their ground state (7 atoms, 96 k-points, 180-point k-mesh for the density and further k-points of its own for the field's response): 61 s on 16 vCPUs (AMD EPYC).", "r²SCAN+rVV10 single point with band energies, 2 runs (7 atoms, 4×4×4 k-mesh): 15 s (bands at 189 k-points) and 15 s (bands at 393 k-points) on 16 vCPUs.", "r²SCAN+rVV10 single point with band energies, 6 runs (7 atoms, 4×4×4 k-mesh): from 15 s (bands at 1 k-point) to 23 s (bands at 59 k-points) on 4 vCPUs (Intel Xeon), summing to 2.1 min.", "Together these used 67 vCPU-minutes."]}}